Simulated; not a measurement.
{"formula": "Na3Sn2ClF6", "space_group": "R-3c", "property": "relaxed structure and ground state", "method": {"name": "vdW-DF-cx", "program": "VASP 6.6.1", "in_general": "The crystal is relaxed with density functional theory in VASP, a plane-wave PAW code, using vdW-DF-cx, a nonlocal van der Waals functional, with spin. DFT starts from a learned potential's guess (PET-MAD or PET-OMat) where that lies near the starting structure, and from the starting structure too where the guess goes far. A few collinear magnetic orders are tried wherever a moment survives, and the relaxation keeps the starting symmetry unless such an order lowers it. All this is at 0 K, for perfectly ordered crystals, without zero-point energy, spin–orbit coupling or a Hubbard U. VASP gives the energies, forces and stresses, and our own optimiser moves the atoms and the cell, with the stress corrected for the finite cutoff."}, "structure": {"cell": {"a": 5.773, "c": 43.164}, "sites": [["Na", "6b", 0, 0, 0], ["Na", "12c", 0, 0, 0.1845], ["Sn", "12c", 0, 0, 0.1072], ["Cl", "6a", 0, 0, 0.25], ["F", "36f", 0.0415, 0.4193, 0.306]], "relaxed_in": "vdW-DF-cx", "starting_structure": "a calculated one from the Materials Cloud three-dimensional crystals database, as copied in the data set Massive Atomic Diversity", "before_relaxation": {"space_group": "R-3c", "cell": {"a": 5.726, "c": 43.025}, "sites": [["Na", "6b", 0, 0, 0], ["Na", "12c", 0, 0, 0.1845], ["Sn", "12c", 0, 0, 0.1072], ["Cl", "6a", 0, 0, 0.25], ["F", "36f", 0.0418, 0.4178, 0.3062]]}}, "values": {"volume_Å3_per_atom": 17.3, "density_g_per_cm3": 3.65, "formation_energy_eV_per_atom": -2.434, "band_gap_eV": 3.24, "least_direct_gap_eV": 3.45, "magnetic_order": "none"}, "notes_on_the_results": {"notes": ["Relaxed Na₃Sn₂ClF₆: space group R-3c, 24 atoms in the primitive cell, 17.30 Å³ per atom, 3.65 g/cm³", "Neighbours: Na1 has 6 F at 2.29 Å [NaF₆ octahedron, angles 84 to 96°]. Na2 has 6 F (3 at 2.35 and 3 at 2.50 Å) and 1 Cl at 2.83 Å. Sn has 3 F at 2.10 Å [SnF₃ trigonal pyramid]. Cl has 2 Na at 2.83 Å (180° apart). F has 1 Sn at 2.10 Å and 3 Na (1 at 2.29, 1 at 2.35 and 1 at 2.50 Å). The shortest Na–Sn distance is 3.34 Å, Na–Na 3.42 Å and Sn–Sn 3.92 Å.", "Formation energy: −2.434 eV per atom, from bcc Na (space group Im-3m), white Sn (space group I4_1/amd; vdW-DF-cx puts this form 56 meV per atom lower than grey Sn), Cl₂ molecules and F₂ molecules.", "Magnetism: no moments survive from a start with parallel spins.", "Band gap (vdW-DF-cx): 3.24 eV, indirect, from the zone-boundary point k = (0, 0.5, 1) to a point near k = (0.33, 0.33, 0). The least direct gap is 3.45 eV, at a point near k = (0.27, 0.37, 1). Here k is in the reciprocal axes of the conventional cell."]}, "run_times": {"this_calculation": ["The learned potential PET-MAD, first guess at the structure, which DFT may not use (24 atoms): 10 s on 4 vCPUs (Intel Xeon).", "VASP, vdW-DF-cx single point, 2 runs (24 atoms): 1.7 min (50 k-points) and 2.7 min (16 k-points, spin-polarised, light settings) on 32 vCPUs (AMD EPYC).", "The learned potential PET-OMat, finite-difference Hessian to precondition DFT's relaxation (24 atoms): 8 s on 4 vCPUs (Intel Xeon).", "VASP, vdW-DF-cx relaxation (24 atoms, 16 k-points, 3 steps): 2.8 min on 32 vCPUs (AMD EPYC).", "VASP, vdW-DF-cx single point with band energies (24 atoms, 25 k-points, bands at 192 k-points): 17 min on 32 vCPUs (AMD EPYC).", "Together these used 13 vCPU-hours."]}}